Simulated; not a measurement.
{"reaction": "W(NtBu)2(OMe)2 → W(NtBu)2(OMe) + OMe", "what": "Loss of OMe from bis(tert-butylimido)dimethoxotungsten as a radical, in the gas", "ligands": {"NtBu": "tert-butylimido", "OMe": "methoxo"}, "about": "Each species is calculated as one uncharged molecule in vacuum, in its lowest form found, whatever its form in a real solid, liquid or vapour. Molecules are chosen to fill series, and some have never been made.", "series": ["Loss of X from W(NtBu)2X2 as a radical, in the gas"], "method": {"program": "The DFT code, in Gaussian basis sets, with all electrons and scalar relativity (X2C).", "structures": "Shapes, conformers and spins were searched with the learned potential OrbMol-v2. The lowest few of each spin were then relaxed in PBE0-D3(BJ), which also gave the harmonic vibrations. That used x2c-TZVPPall on C and H, and the energies' basis on other atoms.", "energies": "Single points on those structures, each with a search for lower electronic states, in x2c-TZVPPall (quadruple zeta from K on) with added diffuse functions, and with no counterpoise correction. Open shells are unrestricted, and so is a singlet where that lowers it. Each species has the spin that is lowest in ωB97M-V, which is the main method. ωB97M(2) is a double hybrid. Its second-order term can fail badly for a partly filled d shell, above all in the first row.", "thermal_terms": "An ideal gas at 1 bar, of rigid rotors with PBE0-D3(BJ)'s unscaled harmonic vibrations. The entropy of modes under about 100 cm⁻¹ is damped by Grimme's formula. Only one conformer counts, so entropies and free energies of floppy molecules are rough. All the methods share these terms, and the spin–orbit shift.", "charges_and_bond_orders": "Intrinsic charges and spin populations come from the DFT code's own form of intrinsic atomic orbitals, and bond orders are Wiberg–Mayer indices in similar orbitals.", "spin_orbit_coupling": "Its shift is that of self-consistent two-component PBE0, in a triple-zeta basis with spin–orbit core potentials on heavy atoms. A light degenerate radical has its first-order lowering instead, and a free F, Cl or Br atom has its hydride's shift plus that lowering (an atom's from the DFT code's built-in PBE atom)."}, "check_against_measurements": "This reaction counts as unchecked, as the check had too few cases like it. On 30 measured transition metals' bond enthalpies (nearly all to F, Cl or methyl, and none of them to Zr or Hf), ωB97M-V is off by a mean of 18 kJ/mol (4.8%), and passes the marks that were set beforehand.", "check_of_the_search": "Of 139 random reactions that were searched again, with 2.5 times the effort and other random starts, 0 of 263 species and 2 of 32 saddles came out over 4 kJ/mol lower. The largest fall in a barrier was 41 kJ/mol (13%). The reaction enthalpies moved by a mean of 0.1 kJ/mol (0.04%). That leaves out 1 whose repeat hadn't ended.", "products_less_reactants": {"enthalpy_at_298_K_kJ_per_mol": {"ωB97M-V": 408.8, "PBE0-D3(BJ)": 404.7, "r²SCAN-D4": 407.2, "ωB97M(2)": 422.7}, "agreement": "The 4 values agree on its sign. They span 18 kJ/mol, or 4% of ωB97M-V's.", "its_parts_kJ_per_mol": {"ωB97M-V electronic energy": 424.0, "spin–orbit shift": -1.5, "PBE0-D3(BJ) zero-point energy": -15.7, "heating to 298 K": 2.0}, "PBE0-D3(BJ)_entropy_at_298_K_J_per_mol_K": 188, "ωB97M-V_Gibbs_energy_at_1_bar_kJ_per_mol": {"298 K": 353, "500 K": 312, "700 K": 272}, "D3(BJ)_dispersion's_part_of_PBE0's_value_kJ_per_mol": 15.2}, "the_broken_bond_in_PBE0-D3(BJ)": {"ligand": "OMe", "distances_Å": {"W–O": 1.887}, "bond_order": 0.83, "relaxed_force_constant_N_per_m": 400, "ligand's_intrinsic_charge_e": -0.38, "ligand's_Bader_charge_e": -0.58, "electronic_energy_to_part_the_unrelaxed_fragments_kJ_per_mol": 445, "their_relaxation_afterwards_kJ_per_mol": {"the rest": -20, "the ligand": -5}}, "ceilings_on_the_rate": {"method": "A rough ceiling, as no path was searched: the equilibrium constant, times the rate at which the two products would rejoin if every collision of hard spheres 5 Å across did so, and at most kT/h. A barrier to rejoining, a change of spin or the need to line up makes the real rate lower, perhaps by powers of ten. It's the forward rate alone, in the high-pressure limit, so a small molecule at a reactor's pressure can be far slower, and a surface far faster. The rates aren't checked against measurements, and an error of 10 kJ/mol changes one 8-fold at 300 °C. The methods share their entropies, whose error can be tenfold too, and isn't in the spread.", "200 °C": {"log10_of_the_rate_per_s": {"ωB97M-V": -25.2, "PBE0-D3(BJ)": -24.8, "r²SCAN-D4": -25.1, "ωB97M(2)": -26.8}, "spread_across_methods_in_powers_of_ten": 2.0, "in_ωB97M-V": {"set_by": "the products' parting", "ΔH_kJ_per_mol": 408, "log10_of_the_prefactor_of_exp(−ΔH/RT)_per_s": 19.8}}, "300 °C": {"log10_of_the_rate_per_s": {"ωB97M-V": -17.3, "PBE0-D3(BJ)": -17.0, "r²SCAN-D4": -17.2, "ωB97M(2)": -18.6}, "spread_across_methods_in_powers_of_ten": 1.6, "in_ωB97M-V": {"set_by": "the products' parting", "ΔH_kJ_per_mol": 407, "log10_of_the_prefactor_of_exp(−ΔH/RT)_per_s": 19.7}}, "400 °C": {"log10_of_the_rate_per_s": {"ωB97M-V": -11.8, "PBE0-D3(BJ)": -11.5, "r²SCAN-D4": -11.7, "ωB97M(2)": -12.9}, "spread_across_methods_in_powers_of_ten": 1.4, "in_ωB97M-V": {"set_by": "the products' parting", "ΔH_kJ_per_mol": 406, "log10_of_the_prefactor_of_exp(−ΔH/RT)_per_s": 19.7}}}, "species": [{"species": "W(NtBu)2(OMe)2", "name": "bis(tert-butylimido)dimethoxotungsten", "formula": "C10H24N2O2W", "spin": "singlet", "starts_relaxed": {"by the learned potential": 48, "by DFT, until clearly higher": 2}, "in_PBE0-D3(BJ)": {"bonds_to_the_centre": [{"ligand": "NtBu", "count": 2, "distances_Å": {"W–N": 1.748}, "bond_order": 1.82, "relaxed_force_constant_N_per_m": 751, "ligand's_intrinsic_charge_e": -0.44}, {"ligand": "OMe", "count": 2, "distances_Å": {"W–O": 1.887}, "bond_order": 0.83, "relaxed_force_constant_N_per_m": 400, "ligand's_intrinsic_charge_e": -0.38}], "angles_degrees": {"N–W–N": [112], "N–W–O": [108, 109], "O–W–O": [112]}, "centre's_charge_e": {"intrinsic": 1.64, "Bader": 2.7}, "dipole_moment_D": 0.85, "highest_filled_level_eV": -6.46, "orbital_gap_eV": 6.16, "zero_point_energy_kJ_per_mol": 884.5, "entropy_at_298_K_J_per_mol_K": 639, "strongest_harmonic_infrared_bands_[cm⁻¹,km/mol]": [[582, 212], [1144, 488], [1154, 165], [1309, 476], [3016, 194]], "atoms_Å": "W 0.000 0.000 0.000; C -0.945 -0.816 3.889; C -1.479 0.085 2.775; C -1.413 1.547 3.213; C -2.919 -0.301 2.441; N -0.650 -0.090 1.620; H 0.089 -0.560 4.120; H -0.979 -1.862 3.580; H -1.545 -0.703 4.795; H -2.020 1.708 4.106; H -0.383 1.829 3.435; H -1.782 2.197 2.418; H -2.965 -1.338 2.104; H -3.307 0.335 1.645; H -3.562 -0.191 3.317; C -2.749 2.535 -0.766; C -2.279 1.392 -1.664; C -3.376 0.336 -1.791; C -1.916 1.933 -3.046; N -1.112 0.782 -1.099; H -3.007 2.159 0.224; H -1.959 3.279 -0.654; H -3.629 3.024 -1.191; H -3.632 -0.064 -0.809; H -4.274 0.767 -2.238; H -3.035 -0.489 -2.418; H -2.785 2.398 -3.518; H -1.125 2.681 -2.966; H -1.560 1.126 -3.687; C 0.172 -3.030 -0.022; O 0.308 -1.762 -0.601; H -0.702 -3.539 -0.441; H 0.056 -2.965 1.064; H 1.060 -3.625 -0.249; C 2.032 2.164 -0.632; O 1.589 1.017 0.040; H 2.019 3.022 0.047; H 3.059 2.006 -0.971; H 1.403 2.389 -1.498"}}, {"species": "W(NtBu)2(OMe)", "name": "bis(tert-butylimido)(methoxo)tungsten", "formula": "C9H21N2OW", "spin": "doublet", "⟨S²⟩_in_ωB97M-V": 0.759, "starts_relaxed": {"by the learned potential": 44, "by DFT, until clearly higher": 2}, "in_PBE0-D3(BJ)": {"bonds_to_the_centre": [{"ligand": "NtBu", "count": 2, "distances_Å": {"W–N": 1.749}, "bond_order": 1.88, "relaxed_force_constant_N_per_m": 745, "ligand's_intrinsic_charge_e": -0.44}, {"ligand": "OMe", "count": 1, "distances_Å": {"W–O": 1.886}, "bond_order": 0.83, "relaxed_force_constant_N_per_m": 379, "ligand's_intrinsic_charge_e": -0.39}], "angles_degrees": {"N–W–N": [114], "N–W–O": [119, 120]}, "centre's_charge_e": {"intrinsic": 1.28, "Bader": 2.15}, "centre's_intrinsic_spin_population": 1.13, "dipole_moment_D": 1.08, "highest_filled_level_eV": -6.11, "orbital_gap_eV": 3.85, "zero_point_energy_kJ_per_mol": 773.3, "entropy_at_298_K_J_per_mol_K": 594, "strongest_harmonic_infrared_bands_[cm⁻¹,km/mol]": [[1169, 328], [1189, 148], [1306, 430], [3048, 155], [3135, 191]], "atoms_Å": "W 0.000 0.000 0.000; C 1.667 2.944 -1.597; C 1.818 1.502 -2.074; C 1.413 1.390 -3.543; C 3.263 1.039 -1.894; N 0.968 0.639 -1.310; H 1.947 3.024 -0.545; H 0.631 3.270 -1.700; H 2.304 3.614 -2.179; H 1.511 0.360 -3.887; H 2.047 2.028 -4.163; H 0.375 1.699 -3.675; H 3.552 1.100 -0.844; H 3.941 1.664 -2.479; H 3.374 0.004 -2.222; C 1.210 2.345 2.763; C -0.236 2.157 2.305; C -0.763 3.453 1.691; C -1.109 1.744 3.489; N -0.265 1.122 1.317; H 1.841 2.631 1.921; H 1.269 3.125 3.525; H 1.598 1.417 3.185; H -0.143 3.751 0.845; H -0.759 4.257 2.431; H -1.785 3.314 1.335; H -2.138 1.585 3.163; H -1.105 2.518 4.261; H -0.741 0.814 3.925; C 0.613 -3.062 -0.028; O 0.010 -1.855 0.338; H 1.296 -3.391 0.760; H 1.173 -2.964 -0.963; H -0.157 -3.827 -0.156"}}, {"species": "OMe", "name": "methoxyl radical", "formula": "CH3O", "smiles": "C[O]", "spin": "doublet", "⟨S²⟩_in_ωB97M-V": 0.754}], "run_times": ["search over shapes, conformers and spins, with the learned potential OrbMol-v2, 3 runs (5 to 39 atoms): 16 to 811 s each on 4 vCPUs (AMD EPYC).", "PBE0-D3(BJ) relaxations and vibrations, in the DFT code, 2 runs (34 to 39 atoms): 1,157 to 1,396 s each on 16 vCPUs (AMD EPYC, Intel Xeon).", "single points in four functionals, with PBE0's charges and bond orders, in the DFT code, 2 runs (34 to 39 atoms): 313 to 338 s each on 16 vCPUs (AMD EPYC).", "PBE0-D3(BJ) relaxations and vibrations, in the DFT code (5 atoms): 26 s on 4 vCPUs (AMD EPYC).", "single points in four functionals, with PBE0's charges and bond orders, in the DFT code (5 atoms): 17 s on 4 vCPUs (AMD EPYC).", "PBE0 single points without and with spin–orbit coupling, in the DFT code, 2 runs (34 to 39 atoms): 45 to 141 s each on 16 vCPUs (AMD EPYC).", "PBE0 single points without and with spin–orbit coupling, in the DFT code (5 atoms): 7 s on 4 vCPUs (AMD EPYC).", "PBE0-D3(BJ) single points of the two unrelaxed fragments, in the DFT code (34 atoms): 31 s on 16 vCPUs (AMD EPYC)."]}